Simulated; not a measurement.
{"formula": "SrPtGe2", "space_group": "Cmcm", "property": "Bader charges", "method": {"name": "r²SCAN, with Bader's analysis of the density", "program": "our DFT code", "known_error": "In our tests on over 100 crystals, our DFT code's and VASP's mean charges of an element differed by 0.01 e in the median, and by about 0.3 e at most, in perchlorates, where our DFT code's match a calculation with all the electrons."}, "notes": ["Sites are numbered by element in the order of the structure's list, and are given only where an element's atoms differ by 0.05 e or more.", "A Bader charge is not an oxidation state: in a salt it's usually smaller, and in an alloy it also counts how the atoms share the space.", "Our own script averages the atoms' charges, and gives any maximum of the density on a bond between two like atoms of a non-metal or metalloid to those atoms.", "Electrons between the atoms, as in an electride, count as an atom's unless the density has a maximum there.", "The values leave out spin–orbit coupling."], "caution": "The crystal's structure or ground state is in some doubt; see the notes after the results.", "structure": {"cell": {"a": 4.542, "b": 17.693, "c": 4.325}, "sites": [["Sr", "4c", 0, 0.1074, 0.25], ["Pt", "4c", 0, 0.32, 0.25], ["Ge", "4c", 0, 0.4601, 0.25], ["Ge", "4c", 0, 0.7515, 0.25]], "relaxed_in": "r²SCAN", "starting_structure": "a calculated one from the Alexandria database"}, "values": {"mean_charges_e": {"Sr": 1.41, "Pt": -1.21, "Ge": -0.1}, "charges_of_unlike_sites_e": {"Ge1": -0.52, "Ge2": 0.32}, "mean_basin_volumes_Å3": {"Sr": 18.7, "Pt": 25.1, "Ge": 21.6}}, "ground_state": {"method": "r²SCAN", "program": "our DFT code", "energy_above_hull_meV_per_atom": 0, "magnetic_order": "none"}, "notes_on_the_results": {"notes": ["The remaining notes are on the crystal's structure and ground state.", "Learned potentials relaxed some other structures of this formula and put them higher, and DFT didn't calculate them, so one may still be lower."]}, "run_times": {"this_property": ["Our DFT code, r²SCAN single point with Bader charges (8 atoms, 512 k-points): 35 s on 4 vCPUs (AMD EPYC)."]}}